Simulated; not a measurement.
{"formula": "Au2NpBr6", "space_group": "C2/c", "property": "orbital make-up of the electronic states", "method": {"name": "r²SCAN+rVV10, with Löwdin's projections of the states", "program": "our DFT code", "known_error": "In our tests on 61 crystals, our DFT code and VASP agreed within 0.05 eV on a centre and 1 point on a share nine times in ten, but another choice of orbitals often changes a share by 10 to 60% of itself, and typically moves a centre by 0.1 eV, or by 0.3 for an early metal's d and 0.7 for a metal's p."}, "notes": ["Our DFT code projects the states on free atoms' orbitals, made orthogonal by Löwdin's method, and our own script averages over energy, so counts and shares are approximate.", "A shell's centre is the mean energy of the middle 80% of its filled states, over all its element's atoms, and its marks are the means around their 10% and 90% points. Its count includes its share of the bonds, so a formally empty shell has one too.", "Energies are from the valence-band top, and states are counted down to −12 eV, or −17 for Np 6d and Br 4p. A shell may have gaps between its marks, so its centre is a mean and needn't be a level. Weight in a distant band can pull a mark far out, and the centre too.", "In reality the 5f states of Np are much changed by spin–orbit coupling and by correlation, which are left out, so their figures are only a rough guide.", "The shares of the highest filled and the lowest empty state are means over any states that are degenerate with them. Those within 0.3 eV can differ, since a flatter band nearby can outweigh that state.", "The rest of the states lies in shells that aren't named, such as most elements' outer s, or in no orbital, as between the atoms. Most metals' empty p shells aren't projected on, so their neighbours' counts and shares take in part of that weight.", "The d shell of Np is wide enough to take in part of the neighbours' states, so its weight in the filled states can be too high.", "These states are calculated without spin–orbit coupling, which would split Au 5d and Br 4p.", "The remaining notes are on the crystal's structure and ground state.", "A partly filled 5f shell has several states in r²SCAN, and a calculation can end in one that is up to 0.1 eV per atom above the lowest, with another gap and another ranking of the magnetic orders.", "The ground state's moments on neptunium are the spins alone, without the orbital moments that spin–orbit coupling brings. The real moments on neptunium, and their order, may be quite different, or they may vanish.", "r²SCAN puts the filled 5f levels of neptunium too high and the empty ones too low, so the real gap may be much wider than r²SCAN's, as it was by 1.5 to 2 eV in our tests of three dioxides.", "r²SCAN+rVV10 can choose the wrong magnetic order, or give one to a crystal that really has none."], "caution": "The crystal's structure or ground state is in some doubt; see the notes after the results.", "structure": {"cell": {"a": 13.136, "b": 12.826, "c": 6.894, "beta": 98.01}, "sites": [["Au", "8f", 0.1118, 0.002, 0.333], ["Np", "4e", 0, 0.4026, 0.25], ["Br", "8f", 0.1212, 0.4318, 0.6195], ["Br", "8f", 0.124, 0.1329, 0.59], ["Br", "8f", 0.1258, 0.2673, 0.1156]], "relaxed_in": "r²SCAN+rVV10", "starting_structure": "a calculated one from the Alexandria database"}, "values": {"filled_shells": {"Au 5d": {"electrons_per_atom": 9.7, "centre_eV": -2.22, "lower_mark_eV": -4.3, "upper_mark_eV": -0.8}, "Np 6d": {"electrons_per_atom": 2.2, "centre_eV": null, "lower_mark_eV": null, "upper_mark_eV": -2.0}, "Np 5f": {"electrons_per_atom": 3.9, "centre_eV": -1.67, "lower_mark_eV": -2.8, "upper_mark_eV": -1.0}, "Br 4p": {"electrons_per_atom": 5.2, "centre_eV": -2.8, "lower_mark_eV": -4.6, "upper_mark_eV": -1.1}}, "shares_within_0.3_eV_of_the_valence_band_top_percent": {"Au 5d": 48, "Br 4p": 34, "Np 5f": 2, "the rest": 16}, "shares_within_0.3_eV_of_the_conduction_band_bottom_percent": {"Np 5f": 85, "Br 4p": 10, "Np 6d": 2, "Au 5d": 1, "the rest": 2}, "shares_of_the_highest_filled_state_percent": {"Au 5d": 50, "Br 4p": 31, "Np 5f": 2, "the rest": 17}, "shares_of_the_lowest_empty_state_percent": {"Np 5f": 88, "Br 4p": 7, "Np 6d": 3, "the rest": 1}, "other_spins_edge_below_the_valence_band_top_eV": 0.03, "other_spins_edge_above_the_conduction_band_bottom_eV": 0.9, "top_and_bottom_have_opposite_spins": false}, "ground_state": {"method": "r²SCAN+rVV10", "program": "our DFT code", "energy_above_hull_meV_per_atom": 57, "magnetic_order": "ferromagnetic", "kind_of_order_is_decided_in_this_method": false}, "notes_on_the_results": {"notes": ["Part of Np 6d lies far down, among the s bands, which pull its lower mark down to −15.0 eV, and can pull its centre too, which comes out at −4.85 eV, so neither is given as a value.", "The remaining notes are on the crystal's structure and ground state.", "The crystal's relaxation moved far from the starting structure.", "The magnetic order is undecided, since the lowest states are too close to rank with confidence.", "The magnetic order is in doubt, since the runs that ranked the orders may have filled the orbitals differently."]}, "run_times": {"this_property": ["Our DFT code, r²SCAN+rVV10 single point with density of states (18 atoms, 75 k-points, 2,048-point k-mesh for the density of states, spin-polarised): 13 min on 16 vCPUs (Intel Xeon)."]}}